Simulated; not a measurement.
{"formula": "NbRuB", "space_group": "P-62m", "property": "plasma frequency and Fermi velocity", "method": {"name": "r²SCAN", "program": "The DFT code and BoltzTraP2 26.3.1", "known_error": "In our tests on 28 metals, its plasma frequencies missed the measured ones by 13% in the median and were mostly too high, most of all in the magnets Fe and FeSn, at 1.7 and 2.6 times the measured."}, "notes": ["BoltzTraP2 interpolated the bands from 1008 irreducible k-points. The sums over the Fermi surface are at 300 K, without spin–orbit coupling. The plasma frequency is Drude's, unscreened. All electrons are taken to have one mean free path λ, which isn't calculated. Correlations that make electrons heavier are left out.", "These are the figures of the magnetic order that is given, and can change much with that order."], "caution": "The crystal's structure or ground state is in some doubt; see the notes after the results.", "structure": {"cell": {"a": 6.273, "c": 3.231}, "sites": [["Nb", "3f", 0.4123, 0, 0], ["Ru", "3g", 0.755, 0, 0.5], ["B", "1a", 0, 0, 0], ["B", "2d", "1/3", "2/3", 0.5]], "relaxed_in": "r²SCAN", "starting_structure": "a guess, made by putting other elements into another crystal's structure, and relaxing or resizing it with learned potentials"}, "values": {"plasma_frequency_eV": 3.95, "rms_fermi_velocity_1e5_m_per_s": 3.65, "resistivity_times_mean_free_path_1e-16_ohm_m2": 12.1, "lowest_plasma_frequency_eV": 2.26, "highest_plasma_frequency_eV": 6.05, "resistivity_times_mean_free_path_along_best_axis_1e-16_ohm_m2": 5.35, "resistivity_times_mean_free_path_along_worst_axis_1e-16_ohm_m2": 33.2, "spin_polarisation_of_current_percent": 18}, "ground_state": {"method": "r²SCAN", "program": "dft", "energy_above_hull_meV_per_atom": 51, "magnetic_order": "ferromagnetic", "kind_of_order_is_decided_in_this_method": false}, "notes_on_the_results": {"notes": ["The plasma frequency is 2.26 eV in the ab plane and 6.05 along c, with a root mean square of 3.95.", "The resistivity times λ is 33.2 × 10⁻¹⁶ Ω m² in the ab plane and 5.35 along c, with a harmonic mean of 12.1.", "The mean plasma frequency is 3.03 eV for the majority spin and 2.54 eV for the minority spin, which add in squares. In these sums the two spins have 0.30 and 0.25 states per eV and atom, with root-mean-square velocities of 3.81 and 3.46 × 10⁵ m/s. With one relaxation time, the current's spin polarisation is 18%, in favour of the majority spin.", "The remaining notes are on the crystal's structure and ground state.", "Another structure of this formula, one from the Materials Project in space group Pmma, lies 42 meV per atom below the crystal.", "The magnetic order is undecided, since the lowest states are too close to rank with confidence. DFT often gives a metal weak moments that the real one lacks, so this one's may not be real."]}, "run_times": {"this_property": ["r²SCAN single point with band energies, 8 runs (9 atoms, 960 k-points, spin-polarised): from 15 s to 49 s (both of those: bands at 504 k-points) on 16 vCPUs, summing to 3.4 min.", "BoltzTraP2, band interpolation and Boltzmann transport, 4 runs (9 atoms, 10 bands): from 6 s (176 irreducible k-points) to 14 s (1,008 irreducible k-points) on 4 vCPUs (AMD EPYC), summing to 36 s.", "Together these used 57 vCPU-minutes."]}}